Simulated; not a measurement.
{"formula": "NiPt3Zn2", "space_group": "P4/mmm", "property": "orbital make-up of the electronic states", "method": {"name": "r²SCAN, with Löwdin's projections of the states", "program": "our DFT code", "known_error": "In our tests on 61 crystals, our DFT code and VASP agreed within 0.05 eV on a centre and 1 point on a share nine times in ten, but another choice of orbitals often changes a share by 10 to 60% of itself, and typically moves a centre by 0.1 eV, or by 0.3 for an early metal's d and 0.7 for a metal's p."}, "notes": ["Our DFT code projects the states on free atoms' orbitals, made orthogonal by Löwdin's method, and our own script averages over energy, so counts and shares are approximate.", "A shell's centre is the mean energy of the middle 80% of its filled states, over all its element's atoms, and its marks are the means around their 10% and 90% points. Its count includes its share of the bonds, so a formally empty shell has one too.", "In our tests against measurement (in arXiv:1505.05245 and arXiv:2007.11150), r²SCAN put the d states of Zn and Cd 1.6 to 3.2 eV too high.", "Energies are from the Fermi level, and states are counted down to −12 eV, or −17 for Zn 3d. A shell may have gaps between its marks, so its centre is a mean and needn't be a level. Weight in a distant band can pull a mark far out, and the centre too.", "Densities of states are of both spins, and are converged to about 5%, except beside narrow peaks and in dips. Those at the Fermi level are averaged over about 0.1 eV, so beside a steep edge they take in its tail.", "The rest of the states lies in shells that aren't named, such as most elements' outer s, or in no orbital, as between the atoms. Most metals' empty p shells aren't projected on, so their neighbours' counts and shares take in part of that weight.", "These states are calculated without spin–orbit coupling, which would split Pt 5d.", "The remaining notes are on the crystal's structure and ground state.", "r²SCAN can give a metal moments that are too large, or that the real one lacks, and can choose the wrong order."], "caution": "The crystal's structure or ground state is in some doubt; see the notes after the results.", "structure": {"cell": {"a": 3.093, "c": 8.658}, "sites": [["Ni", "1a", 0, 0, 0], ["Pt", "1d", 0.5, 0.5, 0.5], ["Pt", "2h", 0.5, 0.5, 0.1605], ["Zn", "2g", 0, 0, 0.3272]], "relaxed_in": "r²SCAN", "starting_structure": "a calculated one from the Alexandria database"}, "values": {"filled_shells": {"Ni 3d": {"electrons_per_atom": 8.7, "centre_eV": -2.06, "lower_mark_eV": -4.5, "upper_mark_eV": -0.6}, "Pt 5d": {"electrons_per_atom": 9.3, "centre_eV": -3.49, "lower_mark_eV": -6.1, "upper_mark_eV": -1.4}, "Zn 3d": {"electrons_per_atom": 10.0, "centre_eV": -7.46, "lower_mark_eV": -7.9, "upper_mark_eV": -6.2}}, "states_at_the_fermi_level_per_eV_per_atom": 0.42, "mean_states_per_eV_per_atom_in_ranges_from_the_fermi_level": {"−1.5 to 0 eV": 0.87, "−0.3 to 0 eV": 0.37, "0 to 0.3 eV": 0.56, "0 to 1.5 eV": 0.39}, "shares_at_the_fermi_level_percent": {"Pt 5d": 39, "Ni 3d": 35, "Zn 3d": 1, "the rest": 25}, "states_at_the_fermi_level_per_eV_per_atom_of_its_element": {"Ni 3d": 0.87, "Pt 5d": 0.33, "Zn 3d": 0.007}}, "ground_state": {"method": "r²SCAN", "program": "our DFT code", "energy_above_hull_meV_per_atom": 49, "magnetic_order": "antiferromagnetic", "kind_of_order_is_decided_in_this_method": false}, "notes_on_the_results": {"notes": ["Within 1.5 eV of the Fermi level the density of states, per eV and atom and averaged over about 0.1 eV, is highest (1.65) at −1.35 eV. Within 1.5 eV of the Fermi level it is lowest (0.26) at +0.80 eV.", "The remaining notes are on the crystal's structure and ground state.", "The magnetic order is undecided, since the lowest states are too close to rank with confidence."]}, "run_times": {"this_property": ["Our DFT code, r²SCAN single point with density of states (12 atoms, 363 k-points, 1,764-point k-mesh for the density of states, spin-polarised): 36 s on 16 vCPUs (AMD EPYC)."]}}